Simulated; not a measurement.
{"formula": "Cs3Bi2Br9", "space_group": "P-3m1", "property": "the gap and the moments in a hybrid functional", "method": {"name": "a hybrid functional, starting from the crystal as relaxed in r²SCAN+rVV10", "program": "dft", "settings": {"hybrid": "B3LYP"}, "run_in": "B3LYP", "as_run": ["The DFT code calculated the crystal as relaxed in r²SCAN+rVV10, with no atom moved, in B3LYP, which has 20% exact exchange at every range, with parameters fitted to molecules."], "in_general": "Bands and any moments are made self-consistent in the hybrid from the ground state's magnetic order, with atoms held and without spin–orbit coupling. The less a crystal screens, the more exact exchange it needs. In our tests against 125 nonmagnetic solids' measured gaps, HSE06 was mostly nearer where PBE0 gave under 5 eV, which averaged 0.5 too wide. PBE0 was nearer above. Beyond 6.5 eV both fell short. The DFT code gives the levels and the moments, and our own scripts find the band edges among them.", "caveats": ["Spin–orbit coupling, which is left out, may narrow this gap. In our tests on 266 insulators with bismuth, pooled over methods from PBE and r²SCAN to hybrids and G₀W₀, it took 0.45 eV off the gap in the median, and up to 1.7."]}, "notes": ["The DFT code calculated the crystal as relaxed in r²SCAN+rVV10, with no atom moved, in B3LYP, which has 20% exact exchange at every range, with parameters fitted to molecules."], "values": {"band_gap_by_B3LYP_in_eV": 3.53}, "structure": {"cell": {"a": 7.896, "c": 9.798}, "sites": [["Cs", "1a", 0, 0, 0], ["Cs", "2d", "1/3", "2/3", 0.336], ["Bi", "2d", "1/3", "2/3", 0.8068], ["Br", "3e", 0.5, 0, 0], ["Br", "6i", 0.1638, 0.8362, 0.6593]], "relaxed_in": "r²SCAN+rVV10", "starting_structure": "a measured one from the Crystallography Open Database"}, "notes_on_the_results": {"notes": ["Band gap (B3LYP): 3.53 eV, indirect, from a point near k = (0.11, 0.11, 0) to Γ. At their nearest, the two edges' k-points lie 0.18 Å⁻¹ apart. The least direct gap is 3.56 eV, at Γ. Spin–orbit coupling, which is left out, may narrow this gap. In our tests on 266 insulators with bismuth, pooled over methods from PBE and r²SCAN to hybrids and G₀W₀, it took 0.45 eV off the gap in the median, and up to 1.7. r²SCAN+rVV10's own gap is 2.76 eV, and its least direct gap is 2.78 eV. Here k is in the reciprocal axes of the conventional cell."]}, "run_times": {"this_calculation": ["B3LYP single point with band energies (14 atoms, 18 k-points, bands at 4 k-points): 28 s on 16 vCPUs (AMD EPYC)."]}}